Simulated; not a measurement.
{"formula": "YBiTeO6", "space_group": "P-31c", "property": "relaxed structure and formation energy", "method": {"name": "r²SCAN", "program": "dft", "known_error": "On oxides and halides in our tests, it missed measured formation enthalpies by 0.07 eV per atom and volumes by 1% on average. Its competing phases and elements may have used one too. Put on one zero, their energies agreed within 0.13 meV per atom in nine of ten, but about one magnetic run in fifty ended in another state."}, "notes": ["A learned potential took the relaxation's first steps, and DFT finished it. No distortion of lower symmetry was looked for, except any that an order of spins or orbitals brings, so the crystal may be unstable against one.", "The values with spin–orbit coupling rest on a further run, with no atom moved. All the others leave it out. In our tests on four compounds of Pb, formation energies lay 0.12 eV per atom below measured enthalpies on average without the coupling, and 0.03 below with it.", "The hull is built from a list of measured and predicted phases of these elements, in the same method. Most of those were relaxed by a learned potential and then loosely by DFT, which in a few left the potential's cell as it was.", "In our tests the cohesive energies of 22 transition metals missed by 0.4 eV per atom on average, and a compound carries its elements' errors in proportion.", "Without spin–orbit coupling, which lowers free atoms of Tl, Pb, Bi and Po, the cohesive energy is too high.", "Our list of phases has no other structure of this formula, so none was compared.", "With spin–orbit coupling a gap in r²SCAN is usually too narrow, so it needn't be nearer the real one than the gap without."], "values": {"formation_energy_eV_per_atom": -1.932, "energy_above_hull_meV_per_atom": 94, "cohesive_energy_eV_per_atom": 4.79, "band_gap_eV": 2.67, "gap_is_direct": true, "least_direct_gap_eV": 2.67, "density_g_per_cm3": 6.74, "volume_Å3_per_atom": 14.29, "magnetic_order": "none", "formation_energy_with_spin_orbit_eV_per_atom": -1.864, "band_gap_with_spin_orbit_eV": 2.29, "least_direct_gap_with_spin_orbit_eV": 2.29, "dimensions_of_bonding": 3, "is_polar": false, "nearest_neighbours_Å": {"Te–O": 1.94, "Y–O": 2.26, "Bi–O": 2.4}, "neighbours": {"Y": "6 O at 2.26 Å [YO₆ octahedron, angles 72 to 99°]", "Bi": "6 O at 2.40 Å [BiO₆ octahedron, angles 86 to 94°]", "Te": "6 O at 1.94 Å [TeO₆ octahedron]", "O": "1 Te at 1.94 Å, 1 Y at 2.26 Å and 1 Bi at 2.40 Å"}, "lowest_mixture_of_other_formulas": [{"formula": "Y2TeO6", "space_group": "P2_12_12_1", "share_of_atoms": 0.5, "formation_energy_eV_per_atom": -2.789, "structure_is_from": "the Materials Project"}, {"formula": "Bi2TeO6", "space_group": "P2_1/c", "share_of_atoms": 0.5, "formation_energy_eV_per_atom": -1.263, "structure_is_from": "our own calculations"}], "energy_above_that_mixture_meV_per_atom": 94}, "structure": {"cell": {"a": 5.591, "c": 9.497}, "sites": [["Y", "2c", "1/3", "2/3", 0.25], ["Bi", "2b", 0, 0, 0], ["Te", "2d", "2/3", "1/3", 0.25], ["O", "12i", 0.0435, 0.3811, 0.6365]], "relaxed_in": "r²SCAN", "before_relaxation": {"source": "a calculated one from the Alexandria database", "space_group": "P-31c", "cell": {"a": 5.645, "c": 9.603}, "sites": [["Y", "2c", "1/3", "2/3", 0.25], ["Bi", "2b", 0, 0, 0], ["Te", "2d", "2/3", "1/3", 0.25], ["O", "12i", 0.042, 0.3799, 0.6362]]}}, "notes_on_the_results": {"notes": ["Through its 6 O, Y shares edges with 3 Te, and corners with 6 Bi. Through its 6 O, Bi shares corners with 6 Y and 6 Te. Through its 6 O, Te shares edges with 3 Y, and corners with 6 Bi.", "The formation energy is relative to hcp Y (ferromagnetic in r²SCAN, unlike the real metal; the moments lower that metal by about 40 meV per Y atom), rhombohedral Bi, trigonal Te and O₂ molecules.", "No moments survive from a start with parallel spins.", "The band gap is direct, at Γ.", "Without spin–orbit coupling, a wide gap in r²SCAN of an oxide of Bi is typically within about 10% of the measured edge of absorption."]}, "run_times": {"relaxation_and_ground_state": ["The learned potential PET-MAD, first guess at the structure, which DFT may not use (18 atoms): 14 s on 4 vCPUs (AMD EPYC).", "r²SCAN single point, 3 runs (18 atoms): from 8 s (24 k-points) to 17 s (196 k-points) on 4 vCPUs (AMD EPYC), summing to 37 s.", "r²SCAN relaxation (18 atoms, 48 k-points, 5 steps): 13 s on 4 vCPUs (AMD EPYC).", "r²SCAN single point with band energies (18 atoms, 48 k-points, bands at 51 k-points): 9 s on 16 vCPUs (AMD EPYC).", "r²SCAN single point with band energies (18 atoms, 48 k-points, bands at 3 k-points): 9 s on 4 vCPUs (AMD EPYC).", "r²SCAN+SOC single point with band energies, 2 runs (18 atoms, 24 k-points): 11 s (bands at 9 k-points) and 15 s (with a search for the band edges over many further k-points) on 16 vCPUs (AMD EPYC).", "Together these used 14 vCPU-minutes."]}}